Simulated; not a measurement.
{"formula": "Bi2NiO6", "space_group": "Pnnm", "property": "altermagnetism and spin splitting", "method": {"name": "r²SCAN+U (U = 2.4 eV on Ni)", "program": "dft", "known_error": "Its classing of a given order agreed with a second analysis for all 137 antiferromagnets in our tests, so it is as sure as the calculated order and structure."}, "notes": ["These values belong to the calculated collinear order, which may well not be the real one, and another order would have others.", "In the calculated order, spins are opposed in all of the Ni–Ni pairs at 4.89 Å and in none at 5.42 Å. The real crystal's pattern can be another.", "The values leave out spin–orbit coupling.", "The remaining notes are on the crystal's structure and ground state.", "The ground state's band edges weren't searched for again with spin–orbit coupling, so its gap with that may be too wide. The ground state's two gaps alone don't show whether spin–orbit coupling has inverted the bands.", "In our tests on oxides of divalent Mn or Ni, the gap in r²SCAN with a U was mostly too narrow, by up to 1.8 eV.", "r²SCAN+U can choose the wrong magnetic order, or give one to a crystal that really has none."], "values": {"is_altermagnet": false, "largest_spin_moment_within_a_sphere_μB": 1.64, "best_other_order_less_best_altermagnet_meV_per_magnetic_atom": -5.3}, "structure": {"cell": {"a": 4.893, "b": 5.418, "c": 8.948}, "sites": [["Bi", "4e", 0, 0, 0.1867], ["Ni", "2c", 0, 0.5, 0], ["O", "4g", 0.1968, 0.178, 0], ["O", "8h", 0.2313, 0.6646, 0.1632]], "relaxed_in": "r²SCAN+U (U = 2.4 eV on Ni)", "starting_structure": "a calculated one from the Alexandria database"}, "ground_state": {"method": "r²SCAN+U", "program": "dft", "energy_above_hull_meV_per_atom": 45, "magnetic_order": "antiferromagnetic"}, "notes_on_the_results": {"notes": ["It isn't an altermagnet, since a translation takes one spin's atoms to the other's, which makes the two spins' bands the same at every k-point. Of the orders that were searched, the best altermagnet lies 5.3 meV per Ni higher. That compares the best order of each sort on the structure and k-points of the search's rougher runs, and so leaves out what each gains by relaxing.", "The remaining notes are on the crystal's structure and ground state.", "Another structure of this formula, one from the Materials Project in space group P4_2/mnm, lies 32 meV per atom below the crystal."]}}